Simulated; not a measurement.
{"formula": "Y5Cu4In", "space_group": "P4/mmm", "property": "Bader charges", "method": {"name": "r²SCAN, with Bader's analysis of the density", "program": "our DFT code", "known_error": "In our tests on over 100 crystals, our DFT code's and VASP's mean charges of an element differed by 0.01 e in the median, and by about 0.3 e at most, in perchlorates, where our DFT code's match a calculation with all the electrons."}, "notes": ["A Bader charge is not an oxidation state: in a salt it's usually smaller, and in an alloy it also counts how the atoms share the space.", "Our own script averages the atoms' charges, and gives any maximum of the density on a bond between two like atoms of a non-metal or metalloid to those atoms.", "Electrons between the atoms, as in an electride, count as an atom's unless the density has a maximum there."], "structure": {"cell": {"a": 3.484, "c": 18.064}, "sites": [["Y", "1a", 0, 0, 0], ["Y", "2g", 0, 0, 0.191], ["Y", "2g", 0, 0, 0.3811], ["Cu", "2h", 0.5, 0.5, 0.0953], ["Cu", "2h", 0.5, 0.5, 0.2868], ["In", "1d", 0.5, 0.5, 0.5]], "relaxed_in": "r²SCAN", "starting_structure": "a calculated one from the Alexandria database"}, "values": {"mean_charges_e": {"Y": 1.5, "Cu": -1.53, "In": -1.35}, "mean_basin_volumes_Å3": {"Y": 17.0, "Cu": 25.2, "In": 33.3}}, "ground_state": {"method": "r²SCAN", "program": "our DFT code", "energy_above_hull_meV_per_atom": 35, "magnetic_order": "none"}, "run_times": {"this_property": ["Our DFT code, r²SCAN single point with Bader charges (10 atoms, 392 k-points): 39 s on 4 vCPUs (AMD EPYC)."]}}